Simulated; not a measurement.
{"molecule": "Mo(C4H6)(CO)", "what": "The cross section and rate for the ionisation of (butadiene)(carbonyl)molybdenum by electrons, with its polarisability, in the gas", "formula": "C5H6MoO", "ligands": {"C4H6": "butadiene", "CO": "carbonyl"}, "about": "Each species is calculated as one molecule in vacuum, in its lowest form found. Molecules are chosen to fill series, and some have never been made.", "series": ["The ions of M(C4H6)(CO), in the gas", "The ions of Mo(CO)L (L neutral), in the gas", "The ions of Mo(C4H6)(CO)ₙ, in the gas"], "method": {"structure": "The lowest form found of the neutral, a singlet, from starts that the learned potential OrbMol-v2 proposed. It was relaxed in ωB97X-D3(BJ), in PySCF.", "cross_section": "The binary-encounter-Bethe (BEB) model of Kim and Rudd (Phys. Rev. A 50, 3954), a formula with no fitted constant, on the binding and kinetic energies of Hartree–Fock orbitals from PySCF 2.15.1. Those are in def2-TZVP. The level with the largest share (87%) of the orbital that ωB97X-D3(BJ)'s ion lacks is moved to ωB97M-V's vertical ionisation energy, as is any that lies above that, and the others keep Hartree–Fock's energies, which are often too deep. The rates depend strongly on those levels, so they're rougher than the peak. It's the total over all the ions that a collision gives, but leaves out excitation followed by autoionisation. Orbitals of like energies are listed together. Atoms beyond Ne have that basis uncontracted, and SBKJC core potentials, after Huo and Kim (Chem. Phys. Lett. 319, 576). Ionisation from those cores is left out.", "on_G₀W₀'s_levels": "The same sum, on ωB97X-D3(BJ)'s orbitals in that basis, with their binding energies from PySCF's G₀W₀ (density-fitted, by analytic continuation), and with no level moved. Each estimates a band of the photoelectron spectrum, without spin–orbit coupling, though beyond about 20 eV a real band often breaks up into satellites. Levels that DFT puts deeper than 40 eV only keep DFT's energies, and are marked so. A level's make-up is Löwdin's, in the free atoms' orbitals.", "dipole_and_polarisability": "ωB97M-V without its VV10 term, in PySCF, with all electrons in x2c-TZVPPall and diffuse functions. The polarisability is the electronic part alone, from the dipole in small static fields."}, "checks_against_measurements": ["On 1 measured peak cross section of a transition metal's compound, BEB on Hartree–Fock's levels is off by 0.30 Å² (2.0%), but that is too few to judge. BEB on G₀W₀'s levels is off by 9.7%.", "The rates, and the cross sections away from the peak, aren't checked.", "On 23 measured first photoelectron bands of transition metals' compounds (mostly closed shells), G₀W₀ is off by a mean of 0.25 eV (2.6%) and at most 0.7 eV, which passes the limit of 5% that was set beforehand. Their deeper levels aren't checked.", "On 16 measured polarisabilities (of hydrides, halides, three metallocenes and OsO4), ωB97M-V is off by a mean of 0.31 Å³ (3.6%), which passes the limit of 6% that was set beforehand, as do its trends. It had no case like this one, so this counts as unchecked."], "vertical_ionisation_energy_eV": {"ωB97M-V": 6.83, "PBE0-D3(BJ)": 6.83, "r²SCAN-D4": 6.82, "B2GP-PLYP-D3(BJ)": 6.99, "CCSD(T)": 6.97}, "Hartree–Fock_orbitals_[binding_eV,kinetic_eV,electrons]": [[8.0, 45.1, 4, "moved to the ionisation energy"], [8.6, 39.9, 2], [10.4, 33.8, 2], [12.3, 30.8, 2], [13.9, 31.8, 4], [15.3, 30.6, 2], [15.9, 40.5, 2], [16.0, 49.6, 4], [16.4, 43.2, 2], [18.2, 26.6, 2], [19.6, 33.5, 2], [20.6, 66.9, 2], [23.4, 35.9, 2], [26.4, 39.3, 2], [29.6, 40.1, 2], [39.2, 76.3, 2], [49.6, 49.2, 6], [80.7, 32.5, 2], [306.1, 436.0, 10], [560.4, 794.4, 2]], "BEB_cross_section_Å²": {"8 eV": 0.603, "10 eV": 1.86, "12 eV": 3.24, "15 eV": 5.34, "20 eV": 9.12, "30 eV": 14.5, "50 eV": 18.8, "70 eV": 19.6, "100 eV": 18.9, "200 eV": 15.0, "500 eV": 8.81, "1000 eV": 5.35}, "its_peak": {"eV": 71, "Å²": 19.6}, "BEB_rate_coefficient_for_Maxwellian_electrons_m³_per_s": {"kT = 2 eV": {"value": 2e-15, "with_the_methods'_highest_and_lowest_ionisation_energies": [1.8e-15, 2e-15]}, "kT = 3 eV": {"value": 9.6e-15, "with_the_methods'_highest_and_lowest_ionisation_energies": [9e-15, 9.6e-15]}, "kT = 5 eV": {"value": 4.1e-14, "with_the_methods'_highest_and_lowest_ionisation_energies": [4e-14, 4.1e-14]}, "kT = 10 eV": {"value": 1.6e-13, "with_the_methods'_highest_and_lowest_ionisation_energies": [1.6e-13, 1.6e-13]}}, "on_G₀W₀'s_levels": {"G₀W₀_levels_[binding_eV,kinetic_eV,electrons,make-up]": [[6.8, 47.4, 2, "76% Mo 4d"], [7.1, 47.8, 2, "70% Mo 4d"], [8.4, 39.2, 2, "45% C 2p, 44% Mo 4d"], [9.9, 35.3, 2, "75% C 2p"], [11.4, 33.2, 2, "76% C 2p"], [12.9, 32.8, 4, "64% C 2p, 30% H 1s"], [13.8, 50.0, 2, "32% C 2p, 27% O 2p"], [14.0, 39.1, 2, "51% C 2p, 24% O 2p"], [14.0, 50.2, 2, "59% O 2p, 34% C 2p"], [14.1, 43.4, 2, "43% C 2p, 40% O 2p"], [14.8, 33.0, 2, "67% C 2p"], [16.6, 27.1, 2, "64% C 2p, 23% H 1s"], [17.3, 65.7, 2, "44% O 2p, 24% C 2s"], [17.6, 34.4, 2, "37% C 2p, 33% H 1s"], [20.5, 36.7, 2, "38% C 2s, 32% C 2p"], [22.8, 40.3, 2, "55% C 2s, 20% C 2p"], [25.2, 40.8, 2, "66% C 2s"], [32.6, 77.4, 2, "58% O 2s"], [44.2, 49.4, 6, "97% Mo 4p", "DFT's"], [71.2, 32.9, 2, "95% Mo 4s", "DFT's"], [280.1, 435.5, 10, "99% C 1s", "DFT's"], [523.5, 793.7, 2, "100% O 1s", "DFT's"]], "BEB_cross_section_Å²": {"8 eV": 0.486, "10 eV": 1.74, "12 eV": 3.22, "15 eV": 5.75, "20 eV": 10.3, "30 eV": 16.3, "50 eV": 20.8, "70 eV": 21.6, "100 eV": 20.9, "200 eV": 16.4, "500 eV": 9.62, "1000 eV": 5.83}, "its_peak": {"eV": 70, "Å²": 21.6}, "BEB_rate_coefficient_for_Maxwellian_electrons_m³_per_s": {"kT = 2 eV": 1.9e-15, "kT = 3 eV": 9.8e-15, "kT = 5 eV": 4.4e-14, "kT = 10 eV": 1.8e-13}, "agreement": "Its first level, at 6.84 eV, is within 1% of ωB97M-V's vertical ionisation energy. Its peak is 11% above that on Hartree–Fock's levels, and its rate at kT = 3 eV is 2% above theirs."}, "in_ωB97M-V": {"dipole_moment_D": 3.5, "mean_polarisability_Å³": 15.5}, "atoms_in_ωB97X-D3(BJ)_Å": "Mo 0.000 0.000 0.000; C 1.825 1.071 -0.317; C 0.949 1.364 -1.420; C 0.246 0.362 -2.142; C 0.342 -1.040 -1.838; H 2.211 1.926 0.248; H 2.562 0.256 -0.420; H 0.609 2.394 -1.564; H -0.575 0.709 -2.777; H -0.342 -1.710 -2.371; H 1.338 -1.486 -1.673; C -1.524 1.126 -0.076; O -2.415 1.861 -0.227", "run_times": ["ωB97X-D3(BJ) relaxations of a neutral species, with its vibrations, and its single points in four functionals and with spin–orbit coupling, and its ions at that structure, its Hartree–Fock orbitals and its dipole in small fields, in PySCF (13 atoms): 1,194 s on 8 vCPUs (AMD EPYC).", "ωB97X-D3(BJ) single points of a neutral and its cation, with the neutral's Hartree–Fock orbitals and G0W0 levels, in PySCF (13 atoms): 106 s on 8 vCPUs (AMD EPYC)."]}